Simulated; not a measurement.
{"formula": "MgPd5As", "space_group": "P4/mmm", "property": "surface energy and work function", "of": {"face": "(0 0 1)", "termination": "half a plane of As, with 2 Pd at 1.50 Å beneath it as cut"}, "method": {"name": "r²SCAN on a slab", "program": "dft", "known_error": "In our r²SCAN tests, work functions were 0.2 eV too low on average and up to 0.7 (37 faces of 16 crystals), and five elements' mean surface energies within 21% of measurement; compounds' are untested."}, "notes": ["The surface stress is rough: in our test on one face of a metal, it went from 0.8 to 1.9 N/m with the mesh and the thickness.", "The cut leaves half of one plane on each side, and a face that ends in a whole plane can have very different values.", "The cut breaks 25.4 Pd–As (2.49 Å) and 12.7 Pd–Pd (3.00 Å) bonds per nm², for the two new faces together.", "The slab is bare and stoichiometric. A learned potential (PET-OMat) chose its cut and starting positions, from which r²SCAN relaxed it. A reconstruction may have been missed, and no other thickness was tried."], "values": {"surface_energy_J_per_m2": 1.39, "work_function_eV": 5.06, "tensile_surface_stress_averaged_over_directions_N_per_m": 0.6, "outer_atoms_move_out_from_slab_middle_A": {"As": -0.39}}, "structure": {"cell": {"a": 3.972, "c": 6.982}, "sites": [["Mg", "1a", 0, 0, 0], ["Pd", "1c", 0.5, 0.5, 0], ["Pd", "4i", 0, 0.5, 0.285], ["As", "1d", 0.5, 0.5, 0.5]], "relaxed_in": "r²SCAN", "starting_structure": "a calculated one from the Alexandria database", "slab": {"atoms": 28, "thickness_A": 14.0, "surface_cell": {"a": 5.62, "b": 5.62, "gamma": 90.0}}}, "ground_state": {"method": "r²SCAN", "program": "dft", "energy_above_hull_meV_per_atom": 0, "magnetic_order": "none"}, "notes_on_the_results": {"notes": ["Another cut of this face gives 1.48 J/m², as the mean of its two sides."]}, "run_times": {"this_property": ["The learned potential PET-OMat, first guess at the structure, which DFT may not use (7 atoms): 11 s on 4 vCPUs (AMD EPYC).", "The learned potential PET-OMat, screening and relaxations of candidate slabs, 3 runs (at most 112 atoms): from 33 s (1 face) to 2.5 min (13 faces) on 16 vCPUs, summing to 3.7 min.", "r²SCAN relaxation in a fixed cell, 5 runs (cell with vacuum): from 12 s (14 atoms, 100 k-points, 4 steps) to 86 s (56 atoms, 30 k-points, 4 steps) on 16 vCPUs (AMD EPYC), summing to 3.5 min.", "r²SCAN single point, 6 runs: from 18 s (28 atoms, 100 k-points, cell with vacuum) to 89 s (56 atoms, 56 k-points, cell with vacuum) on 16 vCPUs (AMD EPYC), summing to 4.3 min.", "r²SCAN single point, 4 runs: from 30 s (7 atoms, 1,960 k-points) to 71 s (7 atoms, 2,100 k-points) on 4 vCPUs (AMD EPYC), summing to 3.5 min.", "Together these used 3.3 vCPU-hours.", "These runs were for 5 cuts of its faces together."]}}